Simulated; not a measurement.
{"formula": "ZrOs2", "space_group": "P6_3/mmc", "property": "surface energy and work function", "of": {"face": "(1 0 -1 2)", "termination": "Zr, with 2 Os at 0.43 Å, Zr at 0.83 Å and Os at 0.97 Å beneath it as cut"}, "method": {"name": "r²SCAN on a slab", "program": "dft", "known_error": "In our r²SCAN tests, work functions were 0.2 eV too low on average and up to 0.7 (37 faces of 16 crystals), and five elements' mean surface energies within 21% of measurement; compounds' are untested."}, "notes": ["The surface stress is rough: in our test on one face of a metal, it went from 0.8 to 1.9 N/m with the mesh and the thickness.", "The slab is bare and stoichiometric. A learned potential (PET-OMat) chose its cut and starting positions, from which r²SCAN relaxed it. A reconstruction may have been missed, and no other thickness was tried.", "The values leave out spin–orbit coupling."], "caution": "The crystal's structure or ground state is in some doubt; see the notes after the results.", "values": {"surface_energy_J_per_m2": 2.74, "work_function_eV": 4.09, "tensile_surface_stress_averaged_over_directions_N_per_m": 2.3, "outer_atoms_move_out_from_slab_middle_A": {"Zr": -0.3}}, "structure": {"cell": {"a": 5.197, "c": 8.585}, "sites": [["Zr", "4f", "1/3", "2/3", 0.0672], ["Os", "2a", 0, 0, 0], ["Os", "6h", 0.8277, 0.6554, 0.25]], "relaxed_in": "r²SCAN", "starting_structure": "a measured one from the Crystallography Open Database", "slab": {"atoms": 48, "thickness_A": 12.4, "surface_cell": {"a": 5.2, "b": 12.44, "gamma": 90.0}}}, "ground_state": {"method": "r²SCAN", "program": "dft", "energy_above_hull_meV_per_atom": 0, "magnetic_order": "none"}, "notes_on_the_results": {"notes": ["The cut breaks 34.0 Zr–Os (3.04 to 3.08 Å), 15.5 Os–Os (2.65 to 2.69 Å) and 9.3 Zr–Zr (3.14 to 3.21 Å) bonds per nm², for the two new faces together.", "The remaining notes are on the crystal's structure and ground state.", "Learned potentials relaxed some other structures of this formula and put them higher, and DFT didn't calculate them, so one may still be lower."]}, "run_times": {"this_property": ["The learned potential PET-OMat, first guess at the structure, which DFT may not use (12 atoms): 9 s on 4 vCPUs (AMD EPYC).", "The learned potential PET-OMat, screening and relaxations of candidate slabs, 3 runs (at most 112 atoms): from 49 s (1 face) to 3.1 min (12 faces) on 16 vCPUs (AMD EPYC), summing to 5.2 min.", "r²SCAN relaxation in a fixed cell (48 atoms, 21 k-points, cell with vacuum, 6 steps): 3.2 min on 16 vCPUs (AMD EPYC).", "r²SCAN relaxation in a fixed cell, 2 runs (cell with vacuum): 72 s (24 atoms, 49 k-points, 7 steps) and 2.0 min (36 atoms, 35 k-points, 6 steps) on 4 vCPUs (Intel Xeon 6975P-C).", "r²SCAN single point, 6 runs: from 19 s (12 atoms, 968 k-points) to 2.9 min (36 atoms, 77 k-points, cell with vacuum) on 4 vCPUs, summing to 12 min.", "r²SCAN relaxation in a fixed cell, 2 runs (48 atoms, 28 k-points, cell with vacuum, 7 steps): 90 s to 2.5 min each on 16 vCPUs.", "r²SCAN single point, 3 runs: from 39 s (24 atoms, 528 k-points) to 99 s (48 atoms, 66 k-points, cell with vacuum) on 16 vCPUs (AMD EPYC), summing to 3.5 min.", "Together these used 5.3 vCPU-hours.", "These runs were for 5 cuts of its faces together."]}}